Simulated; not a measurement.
{"film": "amorphous In–Ga oxide (In:Ga = 1:5)", "defect": "one H in an oxygen vacancy", "method": "Plane-wave PAW DFT in VASP 6.6.1, with the potentials In_d, Ga_d_GW, Zn, O and H, at 450 eV, in a periodic amorphous cell of about 72 metal atoms, made self-consistent at the one k-point (¼, ¼, ¼). Each run begins with a rough one in PBEsol, which in a charged cell gives a BRMIX warning, as it starts from neutral atoms. Every run is a single point at a structure that r²SCAN relaxed in our DFT code, in a cell that a learned potential had quenched. A defect's structure is a minimum from a search about one site. It needn't be the lowest there, nor its charge the stable one. The cell has one defect for about 100 O, and a uniform background cancels any charge. Its O are matched to the perfect film's by the least movement, which also names any vacant site, and a distance from the defect is from the nearest of that site and its H. r²SCAN and LAK are meta-GGAs, and HSE06 is a screened hybrid. A shift is a core electron's binding energy, as XPS sees it, less its element's mean in the perfect cell. An initial-state shift has no hole, and is that of the depth of r²SCAN's 1s level, for the metals too. A shift with the hole comes from the cost in total energy of taking an electron from one atom's O 1s, In 3d, Ga 2p or Zn 2p shell and out of the cell, while the valence electrons relax, without spin, and the atoms and the other core electrons are held. That cost less the 1s level's depth is set against its mean over eight O, or two atoms of that metal, drawn at random from the perfect cell, and the difference is added to the initial-state shift. A defect's cell is aligned with the perfect one on the levels of the half of the atoms that lie furthest from the defect. The atoms described are any hydroxyl's O, the nearest metal to any H on metal and, where electrons are trapped, the nearby metal or pair of metals whose spheres gain most s electrons in r²SCAN. Beside an H, those must also match the metals that hold the electrons in our DFT code. If that leaves no O or no metal, the most changed one is added, which is that within 4 Å whose 1s level the defect moves most, up or down. In, Ga and Zn count as bonded to O within 2.65, 2.35 and 2.5 Å, and to H within 2.45, 2.2 and 2.25, and H to O within 1.3.", "film's_making": "The film is modelled by 8 cubic, periodic and stoichiometric cells of 180 atoms, with no surface and no hydrogen of their own. A learned potential cooled each from a melt, at 10 K/ps from 1,900 to 700 K, at no pressure. r²SCAN relaxed the cells to zero pressure, though a cube keeps a shear stress of about 1 GPa, and aged them: it put a vacancy (neutral, and +2) or a proton at each O, or a hydride beside each metal atom, relaxed, undid that and relaxed again, and kept any form that was over 0.04 eV lower with no O–O or metal–metal bond. A wider search can still find lower ones. A sputtered or ALD film isn't made so, and its structure may differ.", "known_errors": "An initial-state shift can have the wrong sign beside a defect: in our first 450 or so defects, r²SCAN's hole added 0.4 to 1.0 eV at a hydroxyl, and took 0.3 to 1.0 eV from a metal with trapped electrons, 0.2 ± 0.1 from a hydride's metal and 0.1 ± 0.2 from an O beside a vacancy. Beside a charged defect that was alone, with no free carriers, the shifts would be roughly 0.2 eV higher for each positive charge and lower for each negative one, which can be 100% of them, and that isn't added. The few drawn atoms leave the zero of the shifts with a hole unsure by about 0.04 eV, or 8% of a shift of 0.5 eV. In five defects' cells, a cutoff of 600 eV or four k-points moved r²SCAN's shifts by at most 0.01 eV, or 2% of their mean size. Between gases, such shifts were within about 5% of those of PySCF with all electrons, though each metal had only two or three gases. No larger cell was tried, and no second code has repeated a film.", "lab_check": "Against hydroxyls' measured O 1s shifts in eight crystalline hydroxides and oxyhydroxides, r²SCAN's were 14% (0.16 eV) off on average, mostly too small, which passes our bar of 25%. LAK's and HSE06's were 12% off. In amorphous InGaZnO₄, ZnGa₂O₄ and ZnAl₂O₄, seven separations of O 1s from a metal's line, less the same in that metal's own oxide, were 92% (0.23 eV) off in r²SCAN, which misses that bar, though the sources themselves scatter by 0.1 to 0.3 eV. The shifts of metal–metal bonds in GaSe and InSe had the right sign and were 33% too small, but are too few for a test. No shift at a vacancy or a hydride was checked.", "series": "XPS shifts: single H atoms in oxygen vacancies in amorphous In–Ga oxide (In:Ga = 1:5)", "cell": {"name": "cell 7, site 94", "atoms_with_no_defect": "In12 Ga60 O108", "side_Å": 12.94, "film's_density_g/cm³": 5.5}, "charge": "+1", "hydrogen_is": "H on metal", "metals_about_the_vacant_site_in_the_perfect_film": "Ga3", "atoms_within_4_Å_of_the_defect_or_described_below,_by_their_numbers_in_this_cell,_xyz_in_Å": "the vacant site: 0.49 0.05 0.25; H 179: 0.00 0.00 0.00; Ga 37: -0.63 -1.26 -0.73; Ga 70: -0.30 1.87 1.01; Ga 16: 2.52 0.54 1.05; O 158: 2.57 0.58 -0.78; O 94: -1.91 1.69 -0.10; O 156: 1.43 1.71 1.96; O 73: -1.17 0.74 2.31; O 133: 0.59 -2.62 -0.64; O 163: 0.60 2.72 -0.42; O 177: 0.17 -0.91 -2.66; O 84: -1.56 -2.24 1.04; O 89: -2.49 -1.18 -1.13; O 129: 2.80 -0.91 2.19; In 11: 2.56 -0.85 -2.37; Ga 40: -0.02 0.78 -3.40; O 87: 3.24 -2.13 -0.84; In 9: 2.22 2.63 -1.71; Ga 12: 2.17 -3.26 0.20; In 10: -2.42 -1.10 2.60; O 97: 1.33 -3.24 1.98; Ga 43: -3.36 1.49 0.99; Ga 29: -2.04 2.89 -1.49; O 81: -0.93 2.33 -2.94; Ga 47: -0.46 -3.18 2.28; O 164: -0.75 -1.86 3.53", "atoms": [{"line": "O 1s of atom 156", "is": "the most changed O within 4 Å", "neighbours_(and_how_many_O_each_metal_has)": "Ga at 1.84 Å (4 O), Ga at 1.85 Å (4 O), Ga at 1.97 Å (5 O)", "from_the_defect_Å": 2.57, "in_the_perfect_film": "Ga at 1.82 Å (4 O), Ga at 1.89 Å (5 O), Ga at 1.97 Å (6 O)", "moved_from_there_Å": 0.03, "initial-state_shift_in_r²SCAN_eV": 0.49, "of_which_the_change_from_the_perfect_film_eV": 0.61, "shift_with_the_hole_eV": {"r²SCAN": 0.58, "LAK": 0.6, "HSE06": 0.6}}, {"line": "Ga 2p of atom 37", "is": "the nearest metal to an H on metal", "neighbours": "O at 1.83, 1.90, 2.12 and 2.23 Å; H at 1.58 Å; nearest metal Ga at 2.86 Å", "from_the_defect_Å": 1.58, "in_the_perfect_film": "O at 1.82, 1.83, 1.90, 2.15 and 2.26 Å; nearest metal Ga at 2.90 Å", "moved_from_there_Å": 0.15, "initial-state_shift_in_r²SCAN_eV": 0.34, "of_which_the_change_from_the_perfect_film_eV": 0.03, "shift_with_the_hole_eV": {"r²SCAN": 0.15, "LAK": 0.17, "HSE06": 0.13}}], "other_atoms_within_4_Å": {"columns": "the atom (and its neighbours), its distance from the defect in Å, its initial-state shift in r²SCAN, and the change in that from the perfect film, in eV", "rows": ["Ga 70 (5 O and 1 H, was 6 O) 2.13 -0.17 0.51", "Ga 16 (4 O, was 5 O) 2.24 0.34 0.29", "O 158 (In2Ga, was In2Ga2) 2.38 -0.17 -0.08", "O 94 (Ga3) 2.55 0.38 0.29", "O 73 (InGa2, was InGa3) 2.69 0.12 -0.15", "O 133 (Ga3) 2.76 -0.56 -0.01", "O 163 (In2Ga) 2.77 -0.69 0.23", "O 177 (InGa3) 2.82 1.02 -0.08", "O 84 (InGa3) 2.92 0.53 0.00", "O 89 (Ga3) 2.98 0.12 -0.03", "O 129 (Ga3) 3.16 0.27 0.22", "In 11 (6 O) 3.46 0.18 -0.07", "Ga 40 (4 O) 3.49 0.80 -0.06", "O 87 (InGa2) 3.67 -0.07 -0.02", "In 9 (6 O) 3.68 0.14 0.07", "Ga 12 (5 O) 3.71 -0.35 -0.03", "In 10 (5 O) 3.72 0.17 0.01", "O 97 (Ga3) 3.80 0.51 0.07", "Ga 43 (4 O, was 5 O) 3.81 0.35 0.18", "Ga 29 (4 O) 3.83 0.00 0.08", "O 81 (Ga3) 3.86 0.81 0.04", "Ga 47 (4 O) 3.93 0.28 -0.01", "O 164 (InGa2) 4.00 -0.28 -0.07"]}, "initial-state_shifts_in_r²SCAN_of_the_cell's_107_O": {"mean_change_from_the_perfect_film_of_the_14_within_4_Å_eV": 0.07, "greatest_eV": {"here": 1.02, "at_the_same_sites_in_the_perfect_film": 1.1}, "number_over_+0.8_eV": {"here": 4, "at_the_same_sites_in_the_perfect_film": 4}}, "rough_addition_to_the_shifts_beside_the_defect_if_it_were_alone,_with_no_background_or_free_carriers,_as_a_point_charge_in_the_film's_calculated_static_permittivity_eV": 0.22, "mean_seconds_for_one_hole_on_16_vCPUs,_with_the_last_two_starting_from_r²SCAN's_orbitals": {"the start in PBEsol": 272, "r²SCAN": 468, "LAK": 512, "HSE06": 2740}, "run_times": ["r²SCAN ground state, with core levels and field gradients, in VASP, 2 runs (180 atoms): 568 to 715 s each on 16 vCPUs (AMD EPYC, Intel Xeon).", "single points with a core hole in r²SCAN, then LAK, then HSE06, in VASP, 2 runs (180 atoms): 3,780 to 4,206 s each on 16 vCPUs (AMD EPYC, Intel Xeon).", "LAK ground state, with core levels and field gradients, in VASP (180 atoms): 838 s on 16 vCPUs (AMD EPYC).", "HSE06 ground state, with core levels and field gradients, in VASP (180 atoms): 2,821 s on 16 vCPUs (AMD EPYC)."]}